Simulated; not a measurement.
{"formula": "YAgZrS4", "space_group": "Imma", "property": "band gap", "method": {"name": "HSE06, without phonons or spin–orbit coupling, but for the values that name the coupling", "program": "dft", "known_error": "In our tests on nine compounds of Cu with an early transition metal, HSE06 was usually too wide, by 0.3 eV on average, and in two such oxides of Ag it was within 0.25."}, "values": {"band_gap_eV": 1.45, "gap_type": "direct", "valence_top_at": "Γ", "conduction_bottom_at": "Γ", "least_direct_gap_eV": 1.45, "band_gap_with_spin_orbit_eV": 1.45}, "structure": {"cell": {"a": 7.612, "b": 7.895, "c": 11.025}, "sites": [["Ag", "4e", 0, 0.25, 0.6283], ["Y", "4a", 0, 0, 0], ["Zr", "4c", 0.25, 0.25, 0.25], ["S", "8h", 0, 0.0256, 0.2485], ["S", "8i", 0.243, 0.25, 0.0181]], "relaxed_in": "r²SCAN", "starting_structure": "a calculated one from the Alexandria database"}, "ground_state": {"method": "r²SCAN", "program": "dft", "energy_above_hull_meV_per_atom": 0, "band_gap_eV": 0.89, "magnetic_order": "none"}, "notes_on_the_results": {"notes": ["Spin–orbit coupling doesn't change the gap in r²SCAN on this structure, and so is taken not to change HSE06's."]}, "run_times": {"this_property": ["HSE06 single point with band energies (14 atoms, 48 k-points, bands at 1 k-point): 34 s on 16 vCPUs (AMD EPYC).", "r²SCAN+SOC single point with band energies (14 atoms, 48 k-points, with a search for the band edges over many further k-points): 19 s on 16 vCPUs (AMD EPYC).", "Together these used 14 vCPU-minutes.", "Of these, the runs added for a study of the band edges with spin–orbit coupling (methods run: r²SCAN+SOC) used 5.1 vCPU-minutes.", "A calculation may also rest on runs that weren't added for it."]}}